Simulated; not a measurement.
{"title": "Diffusion of Ga through HfN, by N vacancies", "series": ["Ga in conducting nitrides, on a non-metal's site", "Guests in HfN, on the N site"], "method": "Plane-wave PAW DFT in our DFT code, in a neutral periodic cell of the ideal crystal, of fixed size, at 0 K, with no zero-point energy or spin–orbit coupling. The learned potential PET-OMat-S 1.0 proposed starting structures, and gives none of the values. r²SCAN relaxed them with quicker settings: a 2×2×2 k-mesh, a smearing of 0.2 eV, coarser grids, larger cores for a host's late metals, and plane waves that fade out around 390 eV. r²SCAN's energies are single points at those structures, on a 6×6×6 mesh (interpolated from a coarser one) with that cutoff at 510 eV and a search for lower electronic and magnetic states, and are extrapolated from a smearing of 0.1 eV to none. PBEsol, RPBE and optB86b-vdW gave single points on the coarse mesh, with spin only where r²SCAN has moments and with those structures stretched to each one's own lattice, and take r²SCAN's correction for the mesh.", "search": "The potential found 6 forms and tried 52 paths between them. r²SCAN then made 6 relaxations, screened the saddles that could matter by single points, and made 2 climbing-image elastic bands, from bent starts. No saddle's vibrations were calculated. The search allows one vacancy, within 5.8 Å of the guest, and at most one host atom on a wrong site, so it leaves out clusters of vacancies. This is diffusion through the perfect lattice, while in a real film grain boundaries are often much faster.", "definitions": "The migration barrier is the highest saddle of the lowest path found on which the guest can travel without end, over the defect's lowest form. The pair has to travel as a whole, so the vacancy must also get round the guest, or leave it and come back. A binding energy is positive where the two attract. The activation energies are the highest saddle over the lone guest on its site, with and without the cost of making the vacancy, and hold at low temperature while few guests are paired. But where a vacancy costs less than the binding energy, most guests on these sites are paired in equilibrium, so the one with equilibrium vacancies counts from the pair, and equals the migration barrier. Clusters aren't allowed for. A guest that prefers another sort of site has to pay that difference too. A removed host atom goes to a reservoir at either of two limits. Each is where the host meets that pure element (hexagonal close-packed Hf; N₂ gas) or, if that comes first, where the other element's vacancies cost nothing. Each method has its own limits, which are named as in r²SCAN. These are outer bounds, which ignore antisites, the host's other compounds and any that the guest would form. A relaxation volume is by how much the defect would swell a free crystal, and directions are on the conventional cell's three axes.", "known_errors": "Against measurements, the main method's activation energies with equilibrium vacancies, taken at a pure element's chemical potential or midway between the two and not at these records' narrower limits, were 51% off on average (2.25 eV, and at worst 101% too high, for Mo in MoSi₂) for 10 cases in TiC, ZrC, NbC, NiAl, MoSi₂, TiSi₂, CoSi₂ and TiN, and 9 were too high. That misses our mark for the values. The other functionals erred alike. The cell's size and the search's limits explain a part. The rest, which wasn't tested, is probably that real samples are off stoichiometry, and diffuse by clusters of defects or along boundaries. So diffusion in a real film may be many decades faster. The barrier wasn't checked apart from the other terms. In tests, a final mesh 1.6 times as dense moved 9 barriers by 0.01 eV on average (0.4% of their size, and 0.03 eV at most), and 21 vacancies' formation energies by 0.03 eV on average (1.4% of their size, and 0.13 eV at most). Cells of twice the size moved 14 barriers by 0.09 eV on average (3.0% of their size, and 0.39 eV at most), and 12 vacancies' formation energies by 0.07 eV on average (2.3% of their size, and 0.29 eV at most). VASP in our DFT code's place moved 7 barriers by 0.01 eV on average (0.3% of their size, and 0.02 eV at most), and 4 vacancies' formation energies by 0.01 eV on average (0.3% of their size, and 0.02 eV at most). The search can miss a lower path or form. Of 53 routes that a test searched again, twice as hard and with other potentials, 4 ended with a saddle or a resting form over 0.1 eV lower, and 2 with one that much higher, by up to 23% of the barrier. Binding energies are less sure in proportion. The denser mesh moved 7 of them by 0.03 eV on average (9% of their size, and 0.06 eV at most), and the larger cells moved 10 by 0.04 eV (10%, and 0.14 eV at most).", "host": {"name": "HfN", "structure": "rock salt", "space_group": "Fm-3m (225)", "r²SCAN lattice constants, Å": [4.526, 4.526, 4.526], "r²SCAN bulk modulus, GPa": 282, "supercell": "128 sites, at least 12.8 Å from their images", "formation energy, eV per atom": {"r²SCAN": -1.88, "PBEsol": -1.88, "RPBE": -1.46, "optB86b-vdW": -1.88}, "r²SCAN mean Bader charges, e": {"Hf": 2.02, "N": -2.02}, "r²SCAN chemical potentials, in eV from the pure elements'": {"Hf-rich (where N vacancies cost nothing)": {"Hf": -0.43, "N": -3.33}, "N-rich (where Hf vacancies cost nothing)": {"Hf": -1.31, "N": -2.44}}}, "values": {"migration barrier, eV": {"r²SCAN": 3.43, "PBEsol": 3.55, "RPBE": 3.26, "optB86b-vdW": 3.47}, "vacancy's formation energy, eV": {"against pure N": {"r²SCAN": 3.33, "PBEsol": 3.4, "RPBE": 2.54, "optB86b-vdW": 3.44}, "Hf-rich (where N vacancies cost nothing)": {"r²SCAN": 0.0, "PBEsol": 0.0, "RPBE": 0.0, "optB86b-vdW": 0.0}, "N-rich (where Hf vacancies cost nothing)": {"r²SCAN": 0.89, "PBEsol": 1.9, "RPBE": 0.77, "optB86b-vdW": 1.66}}, "activation energy with equilibrium vacancies, eV": {"Hf-rich (where N vacancies cost nothing)": {"r²SCAN": 3.43, "PBEsol": 3.55, "RPBE": 3.26, "optB86b-vdW": 3.47}, "N-rich (where Hf vacancies cost nothing)": {"r²SCAN": 4.1, "PBEsol": 5.21, "RPBE": 3.82, "optB86b-vdW": 4.89}}, "binding energy of the lowest pair, eV": {"r²SCAN": 0.22, "PBEsol": 0.24, "RPBE": 0.21, "optB86b-vdW": 0.24}, "activation energy at a fixed concentration of vacancies, eV": {"r²SCAN": 3.22, "PBEsol": 3.31, "RPBE": 3.05, "optB86b-vdW": 3.23}, "r²SCAN binding energy of a pair 5.54 Å apart, partly with the quicker settings, eV": 0.02, "the path's highest hop that moves the guest": {"in which": "the guest moves 3.05 Å", "its top over the lowest pair, eV": {"r²SCAN": 3.43, "PBEsol": 3.55, "RPBE": 3.26, "optB86b-vdW": 3.47}}, "directions": "That barrier is for travel in all three dimensions.", "agreement": "r²SCAN, PBEsol, RPBE and optB86b-vdW put the migration barrier from 3.26 to 3.55 eV, a spread of 8% of r²SCAN's value."}, "rates": {"about": "Each is log₁₀ of a rate in s⁻¹, as ν exp(−E/kT) with that functional's energy. ν is 5 THz, the frequency in a sine-shaped well of the limiting hop's r²SCAN height, length and mass. That leaves out the entropy and the number of equivalent hops, which can add two or more decades, and an error of 0.1 eV is 0.75 decades at 400 °C.", "one pair's passages over the highest saddle": {"100 °C": {"r²SCAN": -33.7, "PBEsol": -35.3, "RPBE": -31.4, "optB86b-vdW": -34.2}, "400 °C": {"r²SCAN": -13.0, "PBEsol": -13.9, "RPBE": -11.7, "optB86b-vdW": -13.3}, "800 °C": {"r²SCAN": -3.4, "PBEsol": -4.0, "RPBE": -2.6, "optB86b-vdW": -3.6}}}, "the lowest form, in r²SCAN": {"form": "The guest is on a site of N, 0.03 Å from its centre. Empty site: N (4.5 Å from the guest).", "guest's nearest atoms' distances, Å": {"Hf": [2.42, 2.42, 2.42, 2.42, 2.42, 2.42]}, "guest's Bader charge, e": -1.74, "guest's Bader volume, Å³": 17.9, "guest's moment, μB": 0.0, "relaxation volume, Å³": 13.7, "atoms around the guest (x y z from it, Å)": "Hf -0.02 2.42 0.00; Hf -0.02 0.00 2.42; Hf -0.02 0.00 -2.42; Hf -0.02 -2.42 0.00; Hf 2.42 0.00 0.00; Hf -2.42 0.00 0.00; N 2.25 -2.31 0.00; N 2.25 0.00 -2.31; N 2.25 0.00 2.31; N 2.25 2.31 0.00; N -0.02 -2.30 -2.30; N -0.03 2.30 -2.30; N -0.03 -2.30 2.30; N -0.03 2.30 2.30; N -2.32 0.00 2.31; N -2.32 2.31 0.00; N -2.33 -2.30 0.00; N -2.33 0.00 -2.30"}, "the highest saddle, in r²SCAN": {"on a hop in which": "the guest moves 3.05 Å", "guest's nearest atoms' distances, Å": {"Hf": [2.24, 2.24, 2.67, 2.67, 2.67, 2.67]}, "guest's Bader charge, e": -1.34, "guest's Bader volume, Å³": 17.8, "guest's moment, μB": 0.0, "relaxation volume, Å³": 17.9, "atoms around the guest (x y z from it, Å)": "Hf 0.00 1.58 -1.58; Hf 0.00 -1.58 1.58; Hf 2.17 1.10 1.10; Hf -2.17 -1.10 -1.10; Hf 2.18 -1.09 -1.09; Hf -2.18 1.09 1.09; N 2.34 -1.23 1.23; N -2.34 -1.23 1.23; N 2.34 1.23 -1.23; N -2.34 1.23 -1.23"}, "path": {"about": "Energies here are r²SCAN's with the quicker settings, over form A, which is the lowest with the final ones. These hops can be repeated without end, and each round advances the guest by 1.6 Å along [1 -1 0] on average.", "forms": {"A": {"energy, eV": 0.0, "form": "The guest is on a site of N, 0.03 Å from its centre. Empty site: N (4.5 Å from the guest)."}, "B": {"energy, eV": 0.13, "form": "The guest is on a site of N, 0.07 Å from its centre. Empty site: N (3.1 Å from the guest)."}, "C": {"energy, eV": 2.95, "form": "The guest is on a site of N, 0.03 Å from its centre. Empty or shared sites: N (3.2 Å from the guest), N (3.2 Å from the guest). An atom of N lies off the sites, 1.9 Å from the guest."}}, "hops": [{"from": "B", "to": "C", "in which": "an atom of N moves 1.98 Å", "top, eV": 3.44}, {"from": "C", "to": "B", "in which": "an atom of N moves 1.98 Å", "top, eV": 3.44}, {"from": "B", "to": "B", "in which": "the guest moves 3.05 Å", "top, eV": 3.49}]}, "run_times": ["r²SCAN relaxation of the perfect supercell, in our DFT code (128 atoms): 129 s on 16 vCPUs (AMD EPYC).", "r²SCAN single points at the full cutoff, on the fine mesh with a search for lower electronic states, and on the coarse mesh, in our DFT code, 6 runs (127 to 128 atoms): 49 to 62 s each on one H100.", "single points in PBEsol, RPBE, optB86b-vdW, in our DFT code, 2 runs (127 to 128 atoms): 206 to 237 s each on 8 vCPUs (AMD EPYC).", "relaxations of a reference crystal or molecule in each functional, in our DFT code, 8 runs (2 to 8 atoms): 8 to 79 s each on 8 vCPUs (AMD EPYC).", "a search for forms and paths with the learned potential PET-OMat-S 1.0, which only proposes structures (127 atoms): 1,212 s on 8 vCPUs (AMD EPYC).", "a stretch of the search for the lowest path, which is many r²SCAN relaxations and elastic bands, in our DFT code (127 atoms): 92 s on one H100.", "single points in PBEsol, RPBE, optB86b-vdW, in our DFT code, 2 runs (127 to 128 atoms): 18 to 23 s each on one H100.", "a search for single sites' forms with the learned potential PET-OMat-S 1.0, which only proposes structures, 2 runs (127 to 128 atoms): 65 to 258 s each on 4 vCPUs (Intel Xeon).", "r²SCAN relaxations of one site, in our DFT code, 2 runs (127 to 128 atoms): 124 to 209 s each on 8 vCPUs (AMD EPYC, AMD EPYC 9755)."]}